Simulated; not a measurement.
{"formula": "EuGeS3", "space_group": "P-1", "property": "electric field gradients and quadrupole couplings", "method": {"name": "r²SCAN+rVV10", "program": "dft", "known_error": "In our tests on 74 crystals, none a known magnet or with a U, 83 quadrupole couplings lay typically 10% from the measured ones, but small ones can be far off, and in four salts with nearly degenerate d orbitals Fe's Mössbauer splittings were mostly 1.6 to 3 times too large."}, "notes": ["The gradients are for atoms at rest. Vzz is the tensor's principal value of largest size. A coupling is the size of eQVzz/h, for the isotope's tabulated quadrupole moment Q (Stone, IAEA, INDC(NDS)-0833, 2021). A site's number counts its element's sites in the structure's order.", "Spin–orbit coupling is left out, which can move the gradients at and beside Eu. In our tests it moved some heavy elements' by next to nothing, and Bi's in Bi₂Se₃ by over half.", "We haven't compared a gradient at Eu with measurement, so the known error doesn't cover it.", "The gradients are those of the magnetic state, whose order, uneven filling of the orbitals or slight distortion can give a site a gradient or an asymmetry that the structure's symmetry forbids. Where it makes a site's atoms differ, the largest is given. An NQR line leaves out the hyperfine field of that order, which would split it.", "The remaining notes are on the crystal's structure and ground state.", "r²SCAN can make the volume of a compound of divalent Eu 5% too small.", "r²SCAN puts europium's filled 4f states too high, so the real gap may be much wider than r²SCAN's.", "r²SCAN+rVV10 can choose the wrong magnetic order, or give one to a crystal that really has none."], "caution": "Some of these results are doubtful; see the notes after them.", "values": {"sites": {"Eu1": {"Vzz_1e21_V_per_m2": -8.86, "asymmetry": 0.78, "isotope": "151Eu", "quadrupole_coupling_size_MHz": 193, "highest_NQR_line_MHz": 53.1}, "Eu2": {"Vzz_1e21_V_per_m2": 13.0, "asymmetry": 0.12, "isotope": "151Eu", "quadrupole_coupling_size_MHz": 283, "highest_NQR_line_MHz": 84.7}, "Eu3": {"Vzz_1e21_V_per_m2": 9.66, "asymmetry": 0.81, "isotope": "151Eu", "quadrupole_coupling_size_MHz": 211, "highest_NQR_line_MHz": 57.5}, "Ge1": {"Vzz_1e21_V_per_m2": 5.79, "asymmetry": 0.77, "isotope": "73Ge", "quadrupole_coupling_size_MHz": 27.5, "highest_NQR_line_MHz": 4.35}, "Ge2": {"Vzz_1e21_V_per_m2": -6.58, "asymmetry": 0.64, "isotope": "73Ge", "quadrupole_coupling_size_MHz": 31.2, "highest_NQR_line_MHz": 5.02}, "Ge3": {"Vzz_1e21_V_per_m2": 4.76, "asymmetry": 0.82, "isotope": "73Ge", "quadrupole_coupling_size_MHz": 22.6, "highest_NQR_line_MHz": 3.55}, "S1": {"Vzz_1e21_V_per_m2": 14.9, "asymmetry": 0.1, "Vzz_axis": "towards a neighbouring Ge", "isotope": "33S", "quadrupole_coupling_size_MHz": 25.0, "highest_NQR_line_MHz": 12.5}, "S2": {"Vzz_1e21_V_per_m2": 15.8, "asymmetry": 0.02, "Vzz_axis": "towards a neighbouring Ge", "isotope": "33S", "quadrupole_coupling_size_MHz": 26.5, "highest_NQR_line_MHz": 13.2}, "S3": {"Vzz_1e21_V_per_m2": -15.9, "asymmetry": 0.53, "Vzz_axis": "at 89° to its shortest bond (to Ge)", "isotope": "33S", "quadrupole_coupling_size_MHz": 26.7, "highest_NQR_line_MHz": 14.0}, "S4": {"Vzz_1e21_V_per_m2": 16.2, "asymmetry": 0.08, "Vzz_axis": "towards a neighbouring Ge", "isotope": "33S", "quadrupole_coupling_size_MHz": 27.2, "highest_NQR_line_MHz": 13.6}, "S5": {"Vzz_1e21_V_per_m2": 16.1, "asymmetry": 0.05, "Vzz_axis": "towards a neighbouring Ge", "isotope": "33S", "quadrupole_coupling_size_MHz": 27.0, "highest_NQR_line_MHz": 13.5}, "S6": {"Vzz_1e21_V_per_m2": -15.8, "asymmetry": 0.47, "Vzz_axis": "at 90° to its shortest bond (to Ge)", "isotope": "33S", "quadrupole_coupling_size_MHz": 26.5, "highest_NQR_line_MHz": 13.7}, "S7": {"Vzz_1e21_V_per_m2": 14.3, "asymmetry": 0.19, "Vzz_axis": "towards a neighbouring Ge", "isotope": "33S", "quadrupole_coupling_size_MHz": 24.0, "highest_NQR_line_MHz": 12.1}, "S8": {"Vzz_1e21_V_per_m2": 14.9, "asymmetry": 0.06, "Vzz_axis": "towards a neighbouring Ge", "isotope": "33S", "quadrupole_coupling_size_MHz": 25.0, "highest_NQR_line_MHz": 12.5}, "S9": {"Vzz_1e21_V_per_m2": -16.2, "asymmetry": 0.47, "Vzz_axis": "at 88° to its shortest bond (to Ge)", "isotope": "33S", "quadrupole_coupling_size_MHz": 27.2, "highest_NQR_line_MHz": 14.1}}}, "structure": {"cell": {"a": 8.329, "b": 8.383, "c": 11.667, "alpha": 69.24, "beta": 80.62, "gamma": 75.88}, "sites": [["Eu", "2i", 0.0727, 0.454, 0.3115], ["Eu", "2i", 0.2537, 0.2396, 0.0007], ["Eu", "2i", 0.3944, 0.7654, 0.3648], ["Ge", "2i", 0.0574, 0.0186, 0.6839], ["Ge", "2i", 0.2707, 0.7801, 0.9699], ["Ge", "2i", 0.411, 0.6602, 0.6954], ["S", "2i", 0.0467, 0.7162, 0.4275], ["S", "2i", 0.108, 0.5941, 0.039], ["S", "2i", 0.141, 0.0438, 0.8523], ["S", "2i", 0.1441, 0.1259, 0.2683], ["S", "2i", 0.2749, 0.451, 0.7356], ["S", "2i", 0.2925, 0.9268, 0.5782], ["S", "2i", 0.3752, 0.3905, 0.4315], ["S", "2i", 0.3814, 0.8452, 0.1003], ["S", "2i", 0.4996, 0.6835, 0.86]], "relaxed_in": "r²SCAN+rVV10", "starting_structure": "a calculated one from the Materials Project"}, "ground_state": {"method": "r²SCAN+rVV10", "program": "dft", "energy_above_hull_meV_per_atom": 6, "magnetic_order": "ferromagnetic", "kind_of_order_is_decided_in_this_method": false}, "notes_on_the_results": {"notes": ["By Löwdin's projections, S4's p orbital along the axis of Vzz holds 1.28 electrons, and the two across it 1.69 each on average; S5's p orbital along the axis of Vzz holds 1.28 electrons, and the two across it 1.69 each on average; S9's p orbital along the axis of Vzz holds 1.81 electrons, and the two across it 1.38 each on average. These counts move charge from anions to cations, so they compare only between sites with like neighbours, and to about 0.03 electron. In our tests such counts followed large changes of a gradient, but not always those of about 10%.", "Where the asymmetry is near 1, Vzz's sign and axis say little.", "The remaining notes are on the crystal's structure and ground state.", "The magnetic order is undecided, since the lowest states are too close to rank with confidence.", "The gap depends on the order: in r²SCAN+rVV10 and on the same k-points, another state, with opposed spins and no net moment, has a gap that is 0.05 eV wider."]}, "run_times": {"this_property": ["r²SCAN+rVV10 single point with electric field gradients (30 atoms, 60 k-points, spin-polarised): 2.6 min on 16 vCPUs (AMD EPYC).", "r²SCAN+rVV10 single point (30 atoms, 60 k-points, spin-polarised): 2.8 min on 16 vCPUs (AMD EPYC).", "Together these used 86 vCPU-minutes."]}}